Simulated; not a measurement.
{"material": "amorphous C₆₄H₂₆B₁₀ at 2.076 g/cm³", "family": "covalent amorphous films", "design": {"base": "C", "second": "H", "second_percent": 26, "third": "B", "third_percent": 10, "fourth": null, "fourth_percent": 0, "packing": 75}, "nominal_atomic_percent": {"B": 10.0, "C": 64.0, "H": 26.0}, "method": "Learned potentials (NEPs) cooled 6 melts of about 122 atoms (starting temperature 4000 K) at 8.8 to 140 K/ps, at the design's density. Of several coolings of each, the amorphous one of lowest energy was annealed by the learned potential PET-MAD. The amorphous ones were 6 from NEP89. r²SCAN+rVV10 then relaxed each glass's atoms at 0 K. Springs hindered gas molecules from forming while it was hot, and where there is Si they also hinder any O from bonding to C or H. The density is an input. So fast a quench leaves far more dangling bonds than a real film has, and the composition may really crystallise or unmix. VASP then calculated the cells in r²SCAN+rVV10 at one k-point, without spin. A learned potential proposes how the ions follow a strain or a field, and directions in which it slides are pinned. That can leave one cell's modulus a fifth too high. The moduli are Voigt's averages, an upper bound. Neighbours are counted within 0.4 Å of the sum of their covalent radii but not across four-membered rings, and their means are over the atoms other than hydrogen. The mean bond length averages each kind of bond's median, and leaves out bonds to hydrogen. The formation energy is from the elements' crystals and molecules, with no correction. The electrons' responses are plain r²SCAN's. The spectrum is of independent electrons on a finer mesh, with the empty bands raised by HSE06's shift. The index is at 633 nm, from ε∞ in a finite field, with that spectrum's dispersion.", "check_against_measurements": {"summary": "Against measurements on deposited films, at their measured densities, this method's mean error, and its root-mean-square error in a change, were: Young's modulus 15% high and 31% (9 cases, and 4 with no value); index 31% high and 76% (10 cases, and 7 with no value); dielectric constant κ 4% low and 23% (13 cases, and 1 with no value). Over amorphous materials of all sorts, they were 1% high and 2% for 50 bond lengths, and 1% high and 13% for 53 coordination numbers. The index did no better than predicting no change. No formation energy or thermal conductivity was compared.", "properties": {"Young's modulus": {"bar": "missed, with an error in a change of 31%, against a bar of 22% and 143% for predicting no change", "least_change_taken_as_resolved": "37%"}, "dielectric constant κ": {"bar": "missed, with an error in a change of 23%, against a bar of 15% and 40% for predicting no change", "least_change_taken_as_resolved": "27%"}, "mean bond length": {"bar": "missed, with an error in a change of 2.7% among films, against a bar of 2% and 22% for predicting no change", "least_change_taken_as_resolved": "4%"}, "mean coordination number": {"bar": "missed, with an error in a change of 13% (15% among films), against a bar of 10% and 69% for predicting no change", "least_change_taken_as_resolved": "17%"}}, "failed": {"refractive index": "an error in a change of 76%, against a bar of 3.5% and 18% for predicting no change"}}, "density_g_per_cm3": {"mean": 2.076, "standard_error": 0.0, "cells": 6}, "youngs_modulus_gpa": {"mean": 210.491, "standard_error": 5.179, "cells": 6}, "mean_coordination": {"mean": 3.375, "standard_error": 0.028, "cells": 6}, "mean_bond_length_angstrom": {"mean": 1.491, "standard_error": 0.01, "cells": 6}, "formation_energy_ev_per_atom": {"mean": 0.286, "standard_error": 0.008, "cells": 6}, "pressure_gpa": {"mean": 5.357, "standard_error": 1.109, "cells": 6}, "neighbours": {"B": {"B": {"number": 0.11, "median_distance_angstrom": 1.681}, "C": {"number": 2.973, "median_distance_angstrom": 1.572}, "H": {"number": 0.247, "median_distance_angstrom": 1.23}}, "C": {"B": {"number": 0.463, "median_distance_angstrom": 1.572}, "C": {"number": 2.542, "median_distance_angstrom": 1.459}, "H": {"number": 0.377, "median_distance_angstrom": 1.092}}, "H": {"B": {"number": 0.094, "median_distance_angstrom": 1.23}, "C": {"number": 0.927, "median_distance_angstrom": 1.092}}}, "notes_on_the_results": {"remarks": ["Cell 1 gave no response to a field. Its gap in r²SCAN is under 0.25 eV, which is too narrow for a finite field.", "Cell 2 gave no response to a field. Its gap in r²SCAN is under 0.25 eV, which is too narrow for a finite field.", "Cell 3 gave no response to a field. Its gap in r²SCAN is under 0.25 eV, which is too narrow for a finite field.", "Cell 4 gave no response to a field. Its gap in r²SCAN is under 0.25 eV, which is too narrow for a finite field.", "HSE06's highest filled and lowest empty levels at Γ, which may be a defect's, lie 0.43, 0.43, 0.30, 0.39 eV apart in the cells. It puts the six levels on each side of the gap 0.54 eV further apart, on average, than r²SCAN does."]}, "run_times": ["melt and quenches on learned NEPs in LAMMPS, and an anneal on PET-MAD-S 1.6, 6 runs (122 to 123 atoms): 4,081 to 8,553 s each on 4 vCPUs (AMD EPYC, Intel Xeon).", "r²SCAN+rVV10 relaxation in VASP, 6 runs (122 to 123 atoms): 299 to 812 s each on 16 vCPUs (AMD EPYC, Intel Xeon).", "a step, with no result, 4 runs: 35 to 68 s each on 16 vCPUs (AMD EPYC, Intel Xeon).", "r²SCAN+rVV10 elastic constants in VASP, 6 runs (122 to 123 atoms): 442 to 987 s each on 16 vCPUs (AMD EPYC, Intel Xeon).", "HSE06 levels in VASP, 4 runs (122 to 123 atoms): 49 to 76 s each on 16 vCPUs (AMD EPYC, Intel Xeon).", "r²SCAN optical spectrum in VASP, 4 runs (122 to 123 atoms): 230 to 422 s each on 16 vCPUs (AMD EPYC, Intel Xeon)."]}